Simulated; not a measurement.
{"formula": "LiBiO2", "space_group": "Ibam", "property": "electronic permittivity and Born charges", "method": {"name": "HSE06 perturbation theory, with the ions held, on the structure from r²SCAN+rVV10", "program": "dft", "known_error": "In our tests of HSE06 on 19 crystals without moments, the electronic permittivity was typically 2% from the measured one, and at worst 35% too low."}, "notes": ["The indices and the reflectance, at normal incidence, hold well below the gap and above the vibrations, and the polarisability is by Clausius and Mossotti's relation. A single permittivity is a mean over directions, and the single index and the reflectance follow from the mean electronic permittivity. The principal indices are listed lowest first, and the birefringence is their spread.", "Tensors have x along a and y in the plane of a and b, and a Born tensor is that of the atom at its site's listed position, with a row for each direction of the field. An element's sites are numbered in the structure's order.", "The values leave out spin–orbit coupling.", "The remaining notes are on the crystal's structure and ground state.", "Without spin–orbit coupling, a wide gap in r²SCAN+rVV10 of an oxide of Bi is typically within about 10% of the measured edge of absorption.", "With spin–orbit coupling a gap in r²SCAN+rVV10 is usually too narrow, so it needn't be nearer the real one than the gap without."], "caution": "Some of these results are doubtful; see the notes after them.", "structure": {"cell": {"a": 5.301, "b": 18.138, "c": 4.658}, "sites": [["Li", "8g", 0, 0.2488, 0.25], ["Bi", "8j", 0.2434, 0.0896, 0], ["O", "8j", 0.153, 0.9167, 0], ["O", "8j", 0.2462, 0.7021, 0]], "relaxed_in": "r²SCAN+rVV10", "starting_structure": "a calculated one from the Materials Project"}, "values": {"electronic_permittivity": 4.75, "refractive_index": 2.18, "principal_refractive_indices": [2.011, 2.154, 2.361], "birefringence": 0.349, "reflectance_below_the_gap": 0.138, "electronic_polarisability_Å3_per_formula_unit": 7.43, "electronic_permittivity_tensor": [[4.64, 0, 0], [0, 4.05, 0], [0, 0, 5.57]], "born_charges_e": [{"site": "Li", "mean": 1.08, "tensor": [[1.02, 0, 0.08], [0, 1.25, 0], [0.01, 0, 0.96]]}, {"site": "Bi", "mean": 3.67, "tensor": [[3.31, 0.38, 0], [0.35, 2.9, 0], [0, 0, 4.79]]}, {"site": "O1", "mean": -2.89, "tensor": [[-2.98, -0.07, 0], [-0.29, -1.19, 0], [0, 0, -4.48]]}, {"site": "O2", "mean": -1.86, "tensor": [[-1.35, 0.38, 0], [-0.02, -2.95, 0], [0, 0, -1.27]]}]}, "ground_state": {"method": "r²SCAN+rVV10", "program": "dft", "energy_above_hull_meV_per_atom": 0, "magnetic_order": "none"}, "notes_on_the_results": {"notes": ["Those differ slightly, which adds to the error of any difference between the runs, and can by itself fail a check.", "The field's first k-mesh was too coarse, so HSE06's response is from a finer one.", "Light that passes straight through the layers has indices of 2.154 and 2.361, which differ by 0.207.", "The structure's stability wasn't tested in HSE06. In r²SCAN+rVV10 a vibration at Γ is imaginary, at 107i cm⁻¹."]}, "run_times": {"this_property": ["HSE06 single point (16 atoms, 24 k-points): 19 s on 16 vCPUs (Intel Xeon).", "HSE06 DFPT permittivity and Born charges with their ground state (16 atoms, 24 k-points): 25 min on 16 vCPUs (Intel Xeon).", "r²SCAN DFPT permittivity and Born charges with their ground state (16 atoms, 24 k-points): 67 s on 16 vCPUs (Intel Xeon).", "r²SCAN DFPT permittivity and Born charges with their ground state (16 atoms, 64 k-points, 432-point k-mesh for the density and further k-points of its own for the field's response): 42 s on 16 vCPUs (AMD EPYC).", "HSE06 DFPT permittivity and Born charges with their ground state (16 atoms, 72 k-points, further k-points of its own for the field's response): 2.0 min on 32 vCPUs (Intel Xeon).", "Together these used 8.3 vCPU-hours."]}}